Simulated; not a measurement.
{"formula": "LaCo2Si", "space_group": "P6_3/mmc", "property": "magnetic ground state among collinear orders", "method": {"name": "r²SCAN", "program": "dft", "known_error": "On metals of V to Ni other than oxides and halides in our tests, it told rightly whether a magnet has a net moment or is an antiferromagnet in 82 of 96, made strong magnets' net moments 14% too large on average, and gave moments to 13 of 22 that have no magnetic order. Its competing phases and elements may have used any of our builds. Put on one zero, their energies agreed within 0.13 meV per atom in nine of ten, but about one magnetic run in fifty ended in another state."}, "notes": ["The moments are spins alone, and a site's is that within a sphere whose radius is about 0.4 of its atom's shortest bond.", "Moments that are too large can reverse the polarisation's sign, as they do in iron.", "r²SCAN puts the magnetic metals Cr, Fe and Co too low in energy beside many of their compounds, so one that has been made can seem unstable, most of all where that element is among its competing phases.", "In our tests r²SCAN made most magnetic metals' net moments too large, a few by over half. A weak moment can be several times too large, and even a large one may not be real."], "caution": "Some of these results are doubtful; see the notes after them.", "values": {"magnetic_order": "ferromagnetic", "kind_of_order_is_decided_in_this_method": true, "net_moment_μB_per_formula_unit": 2.82, "magnetisation_T": 0.44, "site_moments_μB": {"La": -0.1, "Co": 1.59}, "spin_polarisation_at_fermi_level_percent": -48, "list_of_orders": [{"order": "parallel spins", "energy_meV_per_magnetic_atom": 0}, {"order": "spins opposed in none of the Co–Co pairs at 2.39 Å, none at 4.72 Å and all at 4.74 Å", "energy_meV_per_magnetic_atom": 8.0}, {"order": "spins opposed in 1/3 of the Co–Co pairs at 2.39 Å, 2/3 at 4.72 Å and none at 4.74 Å", "energy_meV_per_magnetic_atom": 77}, {"order": "spins opposed in 1/3 of the Co–Co pairs at 2.39 Å, all at 4.72 Å and none at 4.74 Å (1.2 μB on Co)", "energy_meV_per_magnetic_atom": 113}]}, "structure": {"cell": {"a": 4.072, "c": 10.32}, "sites": [["La", "2c", "1/3", "2/3", 0.25], ["Co", "4f", "1/3", "2/3", 0.5208], ["Si", "2a", 0, 0, 0]], "relaxed_in": "r²SCAN", "starting_structure": "a calculated one from the Alexandria database"}, "ground_state": {"method": "r²SCAN", "program": "dft", "energy_above_hull_meV_per_atom": 102}, "notes_on_the_results": {"notes": ["By their coarse meshes of k-points, the list's energies can be several meV off.", "The polarisation is averaged over about 0.1 eV, and is negative since it favours the minority spin.", "This is the lowest state found from 11 collinear starts. The list's distances and energies, per Co, are from rougher runs with fewer k-points, on the structure relaxed from parallel spins. With the two compared states relaxed and with the full k-points, the best other state lies 8.4 meV per Co higher. The list leaves out further states, from +114 up."]}}